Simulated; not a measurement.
{"formula": "LiEuPSe4", "space_group": "Ama2", "property": "relaxed structure and ground state", "method": {"name": "r²SCAN0", "program": "our DFT code", "in_general": "The crystal is relaxed with density functional theory in our DFT code, a plane-wave PAW code, using r²SCAN0, a hybrid of r²SCAN with a quarter of exact exchange, with spin. DFT starts from a learned potential's guess (PET-MAD or PET-OMat) where that lies near the starting structure, and from the starting structure too where the guess goes far. A few collinear magnetic orders are tried wherever a moment survives, and the relaxation keeps the starting symmetry unless such an order lowers it. All this is at 0 K, for perfectly ordered crystals, without zero-point energy, spin–orbit coupling, a Hubbard U or long-range dispersion forces. Here r²SCAN relaxes each crystal first and searches its magnetic orders. r²SCAN0 then relaxes it again on a coarser k-mesh, and its energy is corrected to the usual mesh by the change that r²SCAN shows between the two. In HSE06, where we tested it, that leaves an error of about 2 meV per atom in an insulator, and up to 20 in a metal. Where both functionals give a crystal no moments and a gap of over 0.15 eV, and r²SCAN shows that the coarser mesh displaces its structure, that is corrected in the same way.", "caveats": ["With divalent europium a hybrid's gap can depend on the code. In HSE06, on the same structures of 18 such crystals, VASP's gap was 6 to about 75% narrower than that of our DFT code, with a median of 13%. The difference was mostly about 0.2 eV, so it matters most in narrow gaps. Our DFT code is probably nearer to HSE06's own result, since its all-electron and PAW gaps agreed within 3% in three such crystals, though no independent code has confirmed that."]}, "notes": ["Eu's 4f electrons are in the valence. Functionals often place such levels poorly, and we haven't tested r²SCAN0 on them."], "caution": "Some of these results are doubtful; see the notes after them.", "values": {"volume_Å3_per_atom": 26.33, "density_g_per_cm3": 4.56, "formation_energy_eV_per_atom": -1.129, "band_gap_eV": 2.78, "least_direct_gap_eV": 2.78, "magnetic_order": "antiferromagnetic", "net_spin_moment_μB_per_formula_unit": 0.0, "largest_atomic_spin_moment_μB": 6.94}, "structure": {"cell": {"a": 9.835, "b": 9.949, "c": 7.534}, "sites": [["Li", "4a", 0, 0, 0], ["Eu", "4a", 0, 0, 0.476], ["P", "4b", 0.25, 0.2085, 0.9893], ["Se", "4b", 0.25, 0.025, 0.1557], ["Se", "4b", 0.25, 0.3866, 0.16], ["Se", "8c", 0.0632, 0.208, 0.8282]], "relaxed_in": "r²SCAN0", "starting_structure": "a calculated one from the Materials Project", "before_relaxation": {"space_group": "Ama2", "cell": {"a": 9.713, "b": 10.012, "c": 7.593}, "sites": [["Li", "4a", 0, 0, 0], ["Eu", "4a", 0, 0, 0.4746], ["P", "4b", 0.25, 0.2159, 0.9989], ["Se", "4b", 0.25, 0.0291, 0.1695], ["Se", "4b", 0.25, 0.3995, 0.1691], ["Se", "8c", 0.0569, 0.213, 0.8348]]}}, "notes_on_the_results": {"notes": ["Relaxed LiEuPSe₄: space group Ama2, 14 atoms in the primitive cell, 26.33 Å³ per atom, 4.56 g/cm³", "Neighbours: Li has 4 Se (2 at 2.52 and 2 at 2.74 Å) and 1 Eu at 3.59 Å [LiSe₄, with angles of 86, 118, 121 and 129°]. Eu has 8 Se at 3.04 to 3.45 Å and 1 Li at 3.59 Å. P has 4 Se (1 at 2.19, 2 at 2.20 and 1 at 2.21 Å). Se1 has 1 P at 2.21 Å, 2 Li at 2.74 Å and 2 Eu at 3.45 Å. Se2 has 1 P at 2.19 Å and 2 Eu at 3.04 Å. Se3 has 1 P at 2.20 Å, 1 Li at 2.52 Å and 2 Eu at 3.17 and 3.42 Å. The shortest Eu–P distance is 3.80 Å.", "Formation energy: −1.129 eV per atom, from bcc Li (space group Im-3m), distorted bcc Eu (space group Cmme, antiferromagnetic in the lowest state that our search found in r²SCAN0), black P (space group Cmce; measured enthalpies usually start from red P or else from white P, which lies higher) and trigonal Se (space group P3_121).", "Magnetism: undecided, since r²SCAN0 can't rank its best parallel and opposed orders. The results here are for the one that is antiferromagnetic, with no net moment. Spins are parallel out to 4.92 Å, and opposed in all of the Eu–Eu pairs at 6.24 Å and in none at 7.53 Å. The spins form alternating (010) layers, 5.0 Å apart. The pairs that Se bridges at over 140° are Eu–Se–Eu at 6.24 Å (142°), all opposed. The moments within atomic spheres, whose radii are about 0.4 of each atom's shortest bond and so grow with it, are Eu ±6.94 μB. r²SCAN searched the magnetic orders from nine collinear starts, and its best with opposed spins was then relaxed in r²SCAN0, as were parallel spins. In r²SCAN0 it lies 0.3 meV per Eu below them, which is too little to rank them. The order that can't be ranked against this one has a net moment. In r²SCAN itself, the best order with opposed spins lies 1.7 meV per Eu below parallel spins.", "r²SCAN had relaxed the crystal to 25.94 Å³ per atom.", "The first relaxation, in r²SCAN, ended with no gap, so r²SCAN0 was also started from the starting structure. That start ended within 4 meV per atom of the first, which is too near to rank them on these k-meshes. The first one's result is given.", "Band gap (r²SCAN0): 2.78 eV, direct. That is in the zone of the magnetic cell, which is twice as large as the crystal's primitive cell and folds its bands. On this structure r²SCAN's gap is 0.22 eV, and direct."]}, "run_times": {"this_calculation": ["Our DFT code, r²SCAN single point, 6 runs (spin-polarised): from 14 s (14 atoms, 16 k-points) to 26 s (28 atoms, 8 k-points) on 4 vCPUs (AMD EPYC), summing to 2.0 min.", "Our DFT code, r²SCAN single point, 34 runs (spin-polarised): from 11 s (14 atoms, 96 k-points, light settings) to 79 s (28 atoms, 128 k-points) on 16 vCPUs, summing to 18 min.", "Our DFT code, r²SCAN relaxation (14 atoms, 108 k-points, spin-polarised, 6 steps): 55 s on 16 vCPUs (Intel Xeon).", "Our DFT code, r²SCAN+U single point, 15 runs (spin-polarised): from 17 s (14 atoms, 32 k-points, light settings) to 51 s (28 atoms, 8 k-points, light settings) on 4 vCPUs, summing to 7.8 min.", "Our DFT code, r²SCAN+U single point, 12 runs (spin-polarised): from 9 s (28 atoms, 12 k-points, light settings) to 42 s (28 atoms, 54 k-points) on 16 vCPUs, summing to 4.1 min.", "Our DFT code, r²SCAN0 single point, 3 runs (28 atoms, spin-polarised): from 55 s to 3.4 min (both of those: 8 k-points) on 32 vCPUs, summing to 5.3 min.", "Our DFT code, r²SCAN0 single point, 2 runs (14 atoms, 16 k-points, spin-polarised): 95 s to 1.7 min each on 16 vCPUs.", "Our DFT code, PBEsol+U single point, 4 runs (spin-polarised): from 8 s (14 atoms, 8 k-points) to 15 s (28 atoms, 4 k-points) on 4 vCPUs (AMD EPYC), summing to 45 s.", "Our DFT code, r²SCAN0 single point, 2 runs (28 atoms, 8 k-points, spin-polarised): 5.8 to 8.7 min each on 32 vCPUs.", "Our DFT code, r²SCAN0 single point, 2 runs (14 atoms, 16 k-points, spin-polarised): 2.6 to 3.5 min each on 16 vCPUs (AMD EPYC).", "Our DFT code, r²SCAN0 relaxation, 2 runs (28 atoms, 8 k-points, spin-polarised, 6 steps): 3.0 to 3.8 min each on 32 vCPUs (AMD EPYC).", "Our DFT code, r²SCAN0 relaxation, 2 runs (14 atoms, 16 k-points, spin-polarised, 6 steps): 2.1 to 2.2 min each on 16 vCPUs (AMD EPYC).", "Our DFT code, r²SCAN single point with band energies, 2 runs (28 atoms, 54 k-points, spin-polarised): 66 s (bands at 4 k-points) and 2.0 min (bands at 55 k-points) on 16 vCPUs.", "Together these used 25 vCPU-hours."]}}